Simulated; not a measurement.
{"formula": "YNiGe", "space_group": "Pnma", "property": "surface energy and work function", "of": {"face": "(1 0 0)", "termination": "Y, with NiGe at 1.30 Å beneath it as cut"}, "method": {"name": "r²SCAN on a slab", "program": "dft", "known_error": "In our r²SCAN tests, work functions were 0.2 eV too low on average and up to 0.7 (37 faces of 16 crystals), and five elements' mean surface energies within 21% of measurement; compounds' are untested."}, "notes": ["The slab has no spin, so any moment that Ni would take up at the face is left out.", "The surface stress is rough: in our test on one face of a metal, it went from 0.8 to 1.9 N/m with the mesh and the thickness.", "The cut parts a slightly buckled plane of atoms, and a face that ends in the whole plane can have very different values.", "The cut breaks 19.7 Y–Ge (2.94 to 3.04 Å), 19.7 Y–Ni (3.04 to 3.18 Å), 13.1 Y–Y (3.52 to 3.67 Å) and 6.6 Ni–Ge (2.70 Å) bonds per nm², for the two new faces together.", "The slab is bare and stoichiometric. A learned potential (PET-OMat) chose its cut and starting positions, from which r²SCAN relaxed it. A reconstruction may have been missed, and no other thickness was tried."], "values": {"surface_energy_J_per_m2": 1.64, "work_function_eV": 2.42, "tensile_surface_stress_averaged_over_directions_N_per_m": 1.4, "outer_atoms_move_out_from_slab_middle_A": {"Y": -0.23}}, "structure": {"cell": {"a": 6.933, "b": 4.208, "c": 7.252}, "sites": [["Y", "4c", 0.0076, 0.25, 0.2074], ["Ni", "4c", 0.3089, 0.25, 0.9191], ["Ge", "4c", 0.1978, 0.25, 0.5888]], "relaxed_in": "r²SCAN", "starting_structure": "a calculated one from the Materials Project", "slab": {"atoms": 24, "thickness_A": 13.9, "surface_cell": {"a": 4.21, "b": 7.25, "gamma": 90.0}}}, "ground_state": {"method": "r²SCAN", "program": "dft", "energy_above_hull_meV_per_atom": 0, "magnetic_order": "none"}, "run_times": {"this_property": ["The learned potential PET-OMat, first guess at the structure, which DFT may not use (12 atoms): 9 s on 4 vCPUs (Intel Xeon).", "The learned potential PET-OMat, screening and relaxations of candidate slabs, 3 runs (at most 112 atoms): from 41 s (1 face) to 3.7 min (14 faces) on 16 vCPUs (AMD EPYC), summing to 5.3 min.", "r²SCAN relaxation in a fixed cell (36 atoms, 36 k-points, cell with vacuum, 5 steps): 4 s on one H100 GPU.", "r²SCAN single point (36 atoms, 78 k-points, cell with vacuum): 4 s on one H100 GPU.", "r²SCAN single point (12 atoms, 1,014 k-points): 52 s on 4 vCPUs (AMD EPYC).", "r²SCAN relaxation in a fixed cell, 4 runs (cell with vacuum): from 32 s (24 atoms, 45 k-points, 5 steps) to 2.0 min (48 atoms, 27 k-points, 7 steps) on 16 vCPUs (AMD EPYC), summing to 4.5 min.", "r²SCAN single point, 7 runs: from 19 s (12 atoms, 936 k-points) to 1.9 min (48 atoms, 52 k-points, cell with vacuum) on 16 vCPUs (AMD EPYC), summing to 5.5 min.", "Together these used 4.1 vCPU-hours and 9 s of an H100.", "These runs were for 5 cuts of its faces together."]}}